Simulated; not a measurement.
{"series": "Core levels of the products of the adsorption of SOCl2 on hydroxylated crystalline oxides", "what_changes": "the oxide", "about": "These values are gathered from the members' own records, and the series may have further members that aren't given here. A pair of members is compared in the methods that have both. The methods disagree on it if two put it in opposite orders, each by more than any stated margin, and it's otherwise too close to tell if one is within that margin. Signs are counted likewise. A percentage is null where the mean size is within the margin. Agreement between methods doesn't show that they're right.", "quantities": [{"quantity": "Cl 2p3/2 binding energy from the clean face's vacuum level, in eV", "methods_and_checks": ["Plane-wave PAW DFT in VASP 6.6.1, as the difference of total energies with and without a core hole, corrected on a surface for the hole's periodic images. Each functional takes the same structure, which r²SCAN+rVV10 in our DFT code relaxed, mostly from a learned potential's proposal. Each element's binding energies are tied to one measured line, so the functionals' agreement on their size shows little, and it's their changes between members that test them. The runs have a frozen core, and on our test molecules r²SCAN's 2p shifts of Al, Si, P and S were on average 6 to 7% larger than all-electron PySCF's, by up to 0.6 eV, and some metals' were off by as large a share or more. A small shift whose initial- and final-state parts nearly cancel can be off by a larger one. A member with unlike atoms of an element gives the sort that its note names. Unless the quantity names an element, that atom can be of another element from one member to the next, as the one that binds comes first. Outside metals each face has its own zero, its vacuum level, so a change of binding energy between faces includes that of their potentials, and spectra wouldn't show it as it stands. Members can differ in their site and coverage, and their own records have the known errors."], "members": [{"member": "hydroxylated monoclinic ZrO₂(-111), with 4.5 bridging OH per nm²", "note": "2p3/2 of Cl, bonded to Zr of the surface; its sort is unchecked against measurements", "r²SCAN": 202.17, "HSE06": 202.17, "PBEsol": 202.29}, {"member": "hydroxylated monoclinic HfO₂(-111), with 2.3 terminal OH and 2.3 bridging OH per nm²", "note": "2p3/2 of Cl, bonded to Hf of the surface; its sort is unchecked against measurements", "r²SCAN": 203.2, "HSE06": 203.2, "PBEsol": 203.26}], "agreement": {"margin": 0.1, "all methods": {"on_each_member's_sign": {"agree": 2, "disagree": 0}, "on_each_pair's_order": {"agree": 1, "disagree": 0}}, "HSE06 against r²SCAN": {"on_each_member's_sign": {"agree": 2, "disagree": 0}, "on_each_pair's_order": {"agree": 1, "disagree": 0}, "mean_difference": 0.0, "mean_absolute_difference_as_percent_of_the_mean_size": 0.0, "mean_absolute_difference_in_changes_between_members_as_percent_of_their_mean_size": 0.0}, "PBEsol against r²SCAN": {"on_each_member's_sign": {"agree": 2, "disagree": 0}, "on_each_pair's_order": {"agree": 1, "disagree": 0}, "mean_difference": 0.09, "mean_absolute_difference_as_percent_of_the_mean_size": 0.0, "mean_absolute_difference_in_changes_between_members_as_percent_of_their_mean_size": 5.8}}}, {"quantity": "shift from free SOCl2's Cl bonded to S, in eV", "methods_and_checks": ["Plane-wave PAW DFT in VASP 6.6.1, as the difference of total energies with and without a core hole, corrected on a surface for the hole's periodic images. Each functional takes the same structure, which r²SCAN+rVV10 in our DFT code relaxed, mostly from a learned potential's proposal. Each element's binding energies are tied to one measured line, so the functionals' agreement on their size shows little, and it's their changes between members that test them. The runs have a frozen core, and on our test molecules r²SCAN's 2p shifts of Al, Si, P and S were on average 6 to 7% larger than all-electron PySCF's, by up to 0.6 eV, and some metals' were off by as large a share or more. A small shift whose initial- and final-state parts nearly cancel can be off by a larger one. A member with unlike atoms of an element gives the sort that its note names. Unless the quantity names an element, that atom can be of another element from one member to the next, as the one that binds comes first. Outside metals each face has its own zero, its vacuum level, so a change of binding energy between faces includes that of their potentials, and spectra wouldn't show it as it stands. Members can differ in their site and coverage, and their own records have the known errors."], "members": [{"member": "hydroxylated monoclinic ZrO₂(-111), with 4.5 bridging OH per nm²", "note": "2p3/2 of Cl, bonded to Zr of the surface; counted from free SOCl2's Cl bonded to S; its sort is unchecked against measurements", "r²SCAN": -4.26, "HSE06": -4.28, "PBEsol": -4.14}, {"member": "hydroxylated monoclinic HfO₂(-111), with 2.3 terminal OH and 2.3 bridging OH per nm²", "note": "2p3/2 of Cl, bonded to Hf of the surface; counted from free SOCl2's Cl bonded to S; its sort is unchecked against measurements", "r²SCAN": -3.23, "HSE06": -3.25, "PBEsol": -3.17}], "agreement": {"margin": 0.1, "all methods": {"on_each_member's_sign": {"agree": 2, "disagree": 0}, "on_each_pair's_order": {"agree": 1, "disagree": 0}}, "HSE06 against r²SCAN": {"on_each_member's_sign": {"agree": 2, "disagree": 0}, "on_each_pair's_order": {"agree": 1, "disagree": 0}, "mean_difference": -0.02, "mean_absolute_difference_as_percent_of_the_mean_size": 0.5, "mean_absolute_difference_in_changes_between_members_as_percent_of_their_mean_size": 0.0}, "PBEsol against r²SCAN": {"on_each_member's_sign": {"agree": 2, "disagree": 0}, "on_each_pair's_order": {"agree": 1, "disagree": 0}, "mean_difference": 0.09, "mean_absolute_difference_as_percent_of_the_mean_size": 2.4, "mean_absolute_difference_in_changes_between_members_as_percent_of_their_mean_size": 5.8}}}, {"quantity": "S 2p3/2 binding energy from the clean face's vacuum level, in eV", "methods_and_checks": ["Plane-wave PAW DFT in VASP 6.6.1, as the difference of total energies with and without a core hole, corrected on a surface for the hole's periodic images. Each functional takes the same structure, which r²SCAN+rVV10 in our DFT code relaxed, mostly from a learned potential's proposal. Each element's binding energies are tied to one measured line, so the functionals' agreement on their size shows little, and it's their changes between members that test them. The runs have a frozen core, and on our test molecules r²SCAN's 2p shifts of Al, Si, P and S were on average 6 to 7% larger than all-electron PySCF's, by up to 0.6 eV, and some metals' were off by as large a share or more. A small shift whose initial- and final-state parts nearly cancel can be off by a larger one. A member with unlike atoms of an element gives the sort that its note names. Unless the quantity names an element, that atom can be of another element from one member to the next, as the one that binds comes first. Outside metals each face has its own zero, its vacuum level, so a change of binding energy between faces includes that of their potentials, and spectra wouldn't show it as it stands. Members can differ in their site and coverage, and their own records have the known errors."], "members": [{"member": "hydroxylated monoclinic ZrO₂(-111), with 4.5 bridging OH per nm²", "note": "2p3/2 of S in OS, bonded to O, and to 2 O of the surface; its sort is unchecked against measurements", "r²SCAN": 172.19, "HSE06": 172.48, "PBEsol": 171.91}, {"member": "hydroxylated monoclinic HfO₂(-111), with 2.3 terminal OH and 2.3 bridging OH per nm²", "note": "2p3/2 of S in ClOS, bonded to O and Cl, and to O of the surface; its own record has a doubt; its sort is unchecked against measurements. Its energy was slow to settle, probably as electrons drifted into a level that the hole pulls down, so every functional's value may include some or all of that transfer.", "r²SCAN": 172.58, "HSE06": 173.01, "PBEsol": 172.27}], "agreement": {"margin": 0.1, "all methods": {"on_each_member's_sign": {"agree": 2, "disagree": 0}, "on_each_pair's_order": {"agree": 1, "disagree": 0}}, "HSE06 against r²SCAN": {"on_each_member's_sign": {"agree": 2, "disagree": 0}, "on_each_pair's_order": {"agree": 1, "disagree": 0}, "mean_difference": 0.36, "mean_absolute_difference_as_percent_of_the_mean_size": 0.2, "mean_absolute_difference_in_changes_between_members_as_percent_of_their_mean_size": 35.9}, "PBEsol against r²SCAN": {"on_each_member's_sign": {"agree": 2, "disagree": 0}, "on_each_pair's_order": {"agree": 1, "disagree": 0}, "mean_difference": -0.295, "mean_absolute_difference_as_percent_of_the_mean_size": 0.2, "mean_absolute_difference_in_changes_between_members_as_percent_of_their_mean_size": 7.7}}}, {"quantity": "shift from free SOCl2's S bonded to O and 2 Cl, in eV", "methods_and_checks": ["Plane-wave PAW DFT in VASP 6.6.1, as the difference of total energies with and without a core hole, corrected on a surface for the hole's periodic images. Each functional takes the same structure, which r²SCAN+rVV10 in our DFT code relaxed, mostly from a learned potential's proposal. Each element's binding energies are tied to one measured line, so the functionals' agreement on their size shows little, and it's their changes between members that test them. The runs have a frozen core, and on our test molecules r²SCAN's 2p shifts of Al, Si, P and S were on average 6 to 7% larger than all-electron PySCF's, by up to 0.6 eV, and some metals' were off by as large a share or more. A small shift whose initial- and final-state parts nearly cancel can be off by a larger one. A member with unlike atoms of an element gives the sort that its note names. Unless the quantity names an element, that atom can be of another element from one member to the next, as the one that binds comes first. Outside metals each face has its own zero, its vacuum level, so a change of binding energy between faces includes that of their potentials, and spectra wouldn't show it as it stands. Members can differ in their site and coverage, and their own records have the known errors."], "members": [{"member": "hydroxylated monoclinic ZrO₂(-111), with 4.5 bridging OH per nm²", "note": "2p3/2 of S in OS, bonded to O, and to 2 O of the surface; counted from free SOCl2's S bonded to O and 2 Cl; its sort is unchecked against measurements", "r²SCAN": -2.2, "HSE06": -2.1, "PBEsol": -2.25}, {"member": "hydroxylated monoclinic HfO₂(-111), with 2.3 terminal OH and 2.3 bridging OH per nm²", "note": "2p3/2 of S in ClOS, bonded to O and Cl, and to O of the surface; counted from free SOCl2's S bonded to O and 2 Cl; its own record has a doubt; its sort is unchecked against measurements. Its energy was slow to settle, probably as electrons drifted into a level that the hole pulls down, so every functional's value may include some or all of that transfer.", "r²SCAN": -1.82, "HSE06": -1.57, "PBEsol": -1.89}], "agreement": {"margin": 0.1, "all methods": {"on_each_member's_sign": {"agree": 2, "disagree": 0}, "on_each_pair's_order": {"agree": 1, "disagree": 0}}, "HSE06 against r²SCAN": {"on_each_member's_sign": {"agree": 2, "disagree": 0}, "on_each_pair's_order": {"agree": 1, "disagree": 0}, "mean_difference": 0.175, "mean_absolute_difference_as_percent_of_the_mean_size": 8.7, "mean_absolute_difference_in_changes_between_members_as_percent_of_their_mean_size": 39.5}, "PBEsol against r²SCAN": {"on_each_member's_sign": {"agree": 2, "disagree": 0}, "on_each_pair's_order": {"agree": 1, "disagree": 0}, "mean_difference": -0.06, "mean_absolute_difference_as_percent_of_the_mean_size": 3.0, "mean_absolute_difference_in_changes_between_members_as_percent_of_their_mean_size": 5.3}}}, {"quantity": "O 1s binding energy from the clean face's vacuum level, in eV", "methods_and_checks": ["Plane-wave PAW DFT in VASP 6.6.1, as the difference of total energies with and without a core hole, corrected on a surface for the hole's periodic images. Each functional takes the same structure, which r²SCAN+rVV10 in our DFT code relaxed, mostly from a learned potential's proposal. Each element's binding energies are tied to one measured line, so the functionals' agreement on their size shows little, and it's their changes between members that test them. The runs have a frozen core, and on our test molecules r²SCAN's 2p shifts of Al, Si, P and S were on average 6 to 7% larger than all-electron PySCF's, by up to 0.6 eV, and some metals' were off by as large a share or more. A small shift whose initial- and final-state parts nearly cancel can be off by a larger one. A member with unlike atoms of an element gives the sort that its note names. Unless the quantity names an element, that atom can be of another element from one member to the next, as the one that binds comes first. Outside metals each face has its own zero, its vacuum level, so a change of binding energy between faces includes that of their potentials, and spectra wouldn't show it as it stands. Members can differ in their site and coverage, and their own records have the known errors."], "members": [{"member": "hydroxylated monoclinic ZrO₂(-111), with 4.5 bridging OH per nm²", "note": "1s of O in OS, bonded to S, and to Zr of the surface; its sort is unchecked against measurements", "r²SCAN": 536.61, "HSE06": 536.64, "PBEsol": 536.65}, {"member": "hydroxylated monoclinic HfO₂(-111), with 2.3 terminal OH and 2.3 bridging OH per nm²", "note": "1s of O in ClOS, bonded to S, and to Hf of the surface; its sort is unchecked against measurements", "r²SCAN": 537.87, "HSE06": 537.89, "PBEsol": 537.84}], "agreement": {"margin": 0.1, "all methods": {"on_each_member's_sign": {"agree": 2, "disagree": 0}, "on_each_pair's_order": {"agree": 1, "disagree": 0}}, "HSE06 against r²SCAN": {"on_each_member's_sign": {"agree": 2, "disagree": 0}, "on_each_pair's_order": {"agree": 1, "disagree": 0}, "mean_difference": 0.025, "mean_absolute_difference_as_percent_of_the_mean_size": 0.0, "mean_absolute_difference_in_changes_between_members_as_percent_of_their_mean_size": 0.8}, "PBEsol against r²SCAN": {"on_each_member's_sign": {"agree": 2, "disagree": 0}, "on_each_pair's_order": {"agree": 1, "disagree": 0}, "mean_difference": 0.005, "mean_absolute_difference_as_percent_of_the_mean_size": 0.0, "mean_absolute_difference_in_changes_between_members_as_percent_of_their_mean_size": 5.6}}}, {"quantity": "shift from free SOCl2's O bonded to S, in eV", "methods_and_checks": ["Plane-wave PAW DFT in VASP 6.6.1, as the difference of total energies with and without a core hole, corrected on a surface for the hole's periodic images. Each functional takes the same structure, which r²SCAN+rVV10 in our DFT code relaxed, mostly from a learned potential's proposal. Each element's binding energies are tied to one measured line, so the functionals' agreement on their size shows little, and it's their changes between members that test them. The runs have a frozen core, and on our test molecules r²SCAN's 2p shifts of Al, Si, P and S were on average 6 to 7% larger than all-electron PySCF's, by up to 0.6 eV, and some metals' were off by as large a share or more. A small shift whose initial- and final-state parts nearly cancel can be off by a larger one. A member with unlike atoms of an element gives the sort that its note names. Unless the quantity names an element, that atom can be of another element from one member to the next, as the one that binds comes first. Outside metals each face has its own zero, its vacuum level, so a change of binding energy between faces includes that of their potentials, and spectra wouldn't show it as it stands. Members can differ in their site and coverage, and their own records have the known errors."], "members": [{"member": "hydroxylated monoclinic ZrO₂(-111), with 4.5 bridging OH per nm²", "note": "1s of O in OS, bonded to S, and to Zr of the surface; counted from free SOCl2's O bonded to S; its sort is unchecked against measurements", "r²SCAN": -2.53, "HSE06": -2.42, "PBEsol": -2.55}, {"member": "hydroxylated monoclinic HfO₂(-111), with 2.3 terminal OH and 2.3 bridging OH per nm²", "note": "1s of O in ClOS, bonded to S, and to Hf of the surface; counted from free SOCl2's O bonded to S; its sort is unchecked against measurements", "r²SCAN": -1.27, "HSE06": -1.17, "PBEsol": -1.36}], "agreement": {"margin": 0.1, "all methods": {"on_each_member's_sign": {"agree": 2, "disagree": 0}, "on_each_pair's_order": {"agree": 1, "disagree": 0}}, "HSE06 against r²SCAN": {"on_each_member's_sign": {"agree": 2, "disagree": 0}, "on_each_pair's_order": {"agree": 1, "disagree": 0}, "mean_difference": 0.105, "mean_absolute_difference_as_percent_of_the_mean_size": 5.5, "mean_absolute_difference_in_changes_between_members_as_percent_of_their_mean_size": 0.8}, "PBEsol against r²SCAN": {"on_each_member's_sign": {"agree": 2, "disagree": 0}, "on_each_pair's_order": {"agree": 1, "disagree": 0}, "mean_difference": -0.055, "mean_absolute_difference_as_percent_of_the_mean_size": 2.9, "mean_absolute_difference_in_changes_between_members_as_percent_of_their_mean_size": 5.6}}}, {"quantity": "shift from the substrate's own line, of a surface atom that the species has changed, in eV", "methods_and_checks": ["Plane-wave PAW DFT in VASP 6.6.1, as the difference of total energies with and without a core hole, corrected on a surface for the hole's periodic images. Each functional takes the same structure, which r²SCAN+rVV10 in our DFT code relaxed, mostly from a learned potential's proposal. Each element's binding energies are tied to one measured line, so the functionals' agreement on their size shows little, and it's their changes between members that test them. The runs have a frozen core, and on our test molecules r²SCAN's 2p shifts of Al, Si, P and S were on average 6 to 7% larger than all-electron PySCF's, by up to 0.6 eV, and some metals' were off by as large a share or more. A small shift whose initial- and final-state parts nearly cancel can be off by a larger one. A member with unlike atoms of an element gives the sort that its note names. Unless the quantity names an element, that atom can be of another element from one member to the next, as the one that binds comes first. Outside metals each face has its own zero, its vacuum level, so a change of binding energy between faces includes that of their potentials, and spectra wouldn't show it as it stands. Members can differ in their site and coverage, and their own records have the known errors."], "members": [{"member": "hydroxylated monoclinic ZrO₂(-111), with 4.5 bridging OH per nm²", "note": "3d5/2 of surface Zr bonded to 6 O, and to O of the species; its sort is unchecked against measurements", "r²SCAN": 0.34, "HSE06": 0.37, "PBEsol": 0.32}, {"member": "hydroxylated monoclinic HfO₂(-111), with 2.3 terminal OH and 2.3 bridging OH per nm²", "note": "4f7/2 of surface Hf bonded to 6 O, and to O of the species; its sort is unchecked against measurements", "r²SCAN": 0.15, "HSE06": 0.17, "PBEsol": 0.15}], "agreement": {"margin": 0.1, "all methods": {"on_each_member's_sign": {"agree": 2, "disagree": 0}, "on_each_pair's_order": {"agree": 1, "disagree": 0}}, "HSE06 against r²SCAN": {"on_each_member's_sign": {"agree": 2, "disagree": 0}, "on_each_pair's_order": {"agree": 1, "disagree": 0}, "mean_difference": 0.025, "mean_absolute_difference_as_percent_of_the_mean_size": 10.2, "mean_absolute_difference_in_changes_between_members_as_percent_of_their_mean_size": 5.3}, "PBEsol against r²SCAN": {"on_each_member's_sign": {"agree": 2, "disagree": 0}, "on_each_pair's_order": {"agree": 1, "disagree": 0}, "mean_difference": -0.01, "mean_absolute_difference_as_percent_of_the_mean_size": 4.1, "mean_absolute_difference_in_changes_between_members_as_percent_of_their_mean_size": 10.5}}}]}